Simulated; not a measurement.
{"formula": "La8PdAu2", "space_group": "C2/m", "property": "electric field gradients and quadrupole couplings", "method": {"name": "r²SCAN", "program": "our DFT code", "known_error": "These runs use's own PAW data, which differ from the ground state's."}, "notes": ["The gradients are for atoms at rest. Vzz is the tensor's principal value of largest size. A coupling is the size of eQVzz/h, for the isotope's tabulated quadrupole moment Q (Stone, IAEA, INDC(NDS)-0833, 2021). A site's number counts its element's sites in the structure's order.", "Spin–orbit coupling is left out, which can move the gradients at and beside Au. In our tests it moved some heavy elements' by next to nothing, and Bi's in Bi₂Se₃ by over half."], "caution": "Some of these results are doubtful; see the notes after them.", "values": {"sites": {"La1": {"Vzz_1e21_V_per_m2": -5.81, "asymmetry": 1.0, "isotope": "139La", "quadrupole_coupling_size_MHz": 29.0, "highest_NQR_line_MHz": 5.54}, "La2": {"Vzz_1e21_V_per_m2": -10.7, "asymmetry": 0.1, "isotope": "139La", "quadrupole_coupling_size_MHz": 53.3, "highest_NQR_line_MHz": 11.4}, "La3": {"Vzz_1e21_V_per_m2": 10.9, "asymmetry": 0.73, "isotope": "139La", "quadrupole_coupling_size_MHz": 54.4, "highest_NQR_line_MHz": 11.0}, "La4": {"Vzz_1e21_V_per_m2": -5.58, "asymmetry": 0.67, "isotope": "139La", "quadrupole_coupling_size_MHz": 27.8, "highest_NQR_line_MHz": 5.68}, "Pd": {"Vzz_1e21_V_per_m2": 4.74, "asymmetry": 0.83, "isotope": "105Pd", "quadrupole_coupling_size_MHz": 75.6, "highest_NQR_line_MHz": 20.6}, "Au": {"Vzz_1e21_V_per_m2": 22.6, "asymmetry": 0.39, "Vzz_axis": "at 13° to its shortest bond (to La)", "isotope": "197Au", "quadrupole_coupling_size_MHz": 299, "highest_NQR_line_MHz": 153}}}, "structure": {"cell": {"a": 19.3, "b": 5.26, "c": 7.068, "beta": 108.79}, "sites": [["La", "4i", 0.0894, 0, 0.4671], ["La", "4i", 0.1702, 0, 0.0103], ["La", "4i", 0.2981, 0, 0.6544], ["La", "4i", 0.4783, 0, 0.206], ["Pd", "2a", 0, 0, 0], ["Au", "4i", 0.3294, 0, 0.2558]], "relaxed_in": "r²SCAN", "starting_structure": "a calculated one from the Alexandria database"}, "ground_state": {"method": "r²SCAN", "program": "our DFT code", "energy_above_hull_meV_per_atom": null, "magnetic_order": "none"}, "notes_on_the_results": {"notes": ["By Löwdin's projections in our DFT code, Au's d orbitals hold 9.49 electrons, and dxy + dx²−y² − (dxz + dyz)/2 − dz² is +0.02, with z along the axis of Vzz. These counts move charge from anions to cations, so they compare only between sites with like neighbours, and to about 0.03 electron. A positive imbalance makes Vzz more positive, but uneven p orbitals, which aren't counted, often outweigh it.", "The gradient at Pd is what is left of large parts that cancel. In our repeats of gradients over 0.3 × 10²¹ V/m² that passed our other checks, our DFT code's and VASP's sizes differed by over a quarter at 3 of 36 sites of Pd.", "The gradient at Au is less sure than the known error says. Those of linear gold(I) were 11 to 38% too small, and those of square-planar gold(III) up to 1.9 mm/s off, most of all where the measured one is near zero.", "At La1, La2, La3, La4 and Pd, a coarser mesh of k-points may change the gradient by up to a quarter, or by 0.04 × 10²¹ V/m² where it is small.", "Where the asymmetry is near 1, Vzz's sign and axis say little.", "The remaining notes are on the crystal's structure and ground state.", "We don't give the energy above the hull, which is in doubt."]}, "run_times": {"this_property": ["Our DFT code, r²SCAN single point with electric field gradients (11 atoms, 576 k-points): 3.5 min on 4 vCPUs (Intel Xeon).", "Our DFT code, r²SCAN single point with electric field gradients on a coarser k-mesh as a check (11 atoms, 288 k-points): 61 s on 4 vCPUs (Intel Xeon).", "Our DFT code, r²SCAN single point (11 atoms, 288 k-points): 29 s on 16 vCPUs (AMD EPYC).", "Together these used 26 vCPU-minutes."]}}